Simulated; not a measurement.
{"formula": "AuAsSe", "space_group": "P1", "property": "Bader charges", "method": {"name": "r²SCAN, with Bader's analysis of the density", "program": "our DFT code", "known_error": "In our tests on over 100 crystals, our DFT code's and VASP's mean charges of an element differed by 0.01 e in the median, and by about 0.3 e at most, in perchlorates, where our DFT code's match a calculation with all the electrons."}, "notes": ["Sites are numbered by element in the order of the structure's list, and are given only where an element's atoms differ by 0.05 e or more.", "A Bader charge is not an oxidation state: in a salt it's usually smaller, and in an alloy it also counts how the atoms share the space.", "Our own script averages the atoms' charges, and gives any maximum of the density on a bond between two like atoms of a non-metal or metalloid to those atoms.", "Electrons between the atoms, as in an electride, count as an atom's unless the density has a maximum there.", "The values leave out spin–orbit coupling.", "The remaining notes are on the crystal's structure and ground state.", "The crystal lies 107 meV per atom above another structure of this formula, one from our own calculations in space group Pbca."], "structure": {"cell": {"a": 4.56, "b": 5.484, "c": 5.929, "alpha": 91.88, "beta": 108.95, "gamma": 102.67}, "sites": [["Au", "1a", 0, 0, 0], ["Au", "1a", 0.3057, 0.5525, 0.6572], ["As", "1a", 0.2543, 0.0371, 0.6865], ["As", "1a", 0.5389, 0.5416, 0.338], ["Se", "1a", 0.0589, 0.5144, 0.9878], ["Se", "1a", 0.7668, 0.9905, 0.3393]], "relaxed_in": "r²SCAN", "starting_structure": "a calculated one from the Alexandria database"}, "values": {"mean_charges_e": {"Au": -0.1, "As": 0.34, "Se": -0.24}, "charges_of_unlike_sites_e": {"Au1": -0.06, "Au2": -0.13, "As1": 0.28, "As2": 0.4, "Se1": -0.2, "Se2": -0.28}, "mean_basin_volumes_Å3": {"Au": 23.5, "As": 20.9, "Se": 23.5}}, "ground_state": {"method": "r²SCAN", "program": "our DFT code", "energy_above_hull_meV_per_atom": 107, "magnetic_order": "none"}, "run_times": {"this_property": ["Our DFT code, r²SCAN single point with Bader charges (6 atoms, 704 k-points): 36 s on 16 vCPUs (Intel Xeon)."]}}